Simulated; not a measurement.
{"step": "CH3CH2OH* → CH3CH2O* + H*", "covered_by": "PhMe*, 2 in the cell, or 1.1 a nm²", "abbreviations": {"PhMe": "toluene, C7H8"}, "face": "Mo(110)", "about": "Part of a network of reactions for the thermal atomic layer deposition of Mo on itself. The slab was cut from the crystal at rev-vdW-DF2's lattice (a = 3.149 Å), and is 6.7 Å thick, with its lowest 50% of atoms held. In rev-vdW-DF2's tests of this slab with Cl, CO and an adatom, a finer k-mesh than the energies' moved an energy of adsorption by up to 0.03 eV (1.5%), a wider cell (where the site was the same) by 0.02 eV (0.8%), and more held layers by 0.02 eV (0.9%), where the percentages are of those energies' mean size. ", "method": "Plane-wave PAW DFT in our DFT code. rev-vdW-DF2 made the structures and vibrations, from starts that learned potentials proposed, and r²SCAN+rVV10, optB88-vdW and RPBE are single points on those structures. optB88-vdW is close kin to rev-vdW-DF2, so their agreement shows little. RPBE has no dispersion, so it binds large fragments too weakly, to the slab and to each other. A star marks what is adsorbed. Energies are electronic, with no zero-point energy unless they say so. PET-MAD ran with D3 dispersion. The slab is Mo100, with its lowest 50 atoms held, in a cell of 1.75 nm² by 25 Å, with a dipole correction. Its k-mesh is 2×2 shifted for structures and 3×3 for energies, which are extrapolated from a Gaussian smearing of 0.2 eV. Each energy had a search for lower electronic states. rev-vdW-DF2's also tested for a magnet, and the other methods have spin only where it found one. In a bond or a structure the slab's atoms are marked (s) and the layer's (l), and z is from the slab's highest atom under the layer alone. Atoms count as bonded within 1.22 times the sum of their covalent radii plus 0.1 Å, and hollows of different stacking aren't told apart. Wavenumbers are with the slab held still, so by the reduced mass the stretch of a bond to one of its atoms is too low, by up to about half where that atom is much the lighter. The layer is held still too, so the stretch of a heavy atom's bond to one of its light atoms can be several times too low. The layer's copies are spectators, and whatever the equation names is added to them. Every structure has that same count, which stay whole on the slab but are arranged anew, and its energy is taken against the layer alone, as its own search arranged it, which needn't be the lowest way. What is added can squeeze the spectators into the rest of a small cell, which can cost more than on a wide face at this coverage. Only a metal atom that is added, bare or in a complex, may bond to spectators, and not if one of its ligands is their like. Any other bond to one counts as another species, and so as another step. Whether such a layer would form, or last at a process's temperature, isn't tested here. Each reactant and product is at its lowest found, in a cell of its own with the whole layer.", "the_layer_alone_in_rev-vdW-DF2": {"copies_by_their_bonds": {"C to 1 Mo (×3); C to 2 Mo (×2); C to 3 Mo": 2}}, "search": "The learned potential PET-MAD began 18 scans and 40 guesses with the bonds half made, tried tops in 64 further arrangements of the spectators, and refined the lowest. DFT tried 3 of its lowest paths, and a lower one may exist. Moves between sites, of the spectators too, are taken to be faster than the step.", "known_errors": ["Against 15 barriers of small molecules on Ru, Rh, Ir and NiAl, derived from measurements (three are those of functionals that match molecular beams, one of them RPBE), the mean absolute error was 0.41 eV (46% of the mean size) in rev-vdW-DF2, 0.50 (55%) in r²SCAN+rVV10, 0.35 (39%) in optB88-vdW and 0.16 (18%) in RPBE. On average rev-vdW-DF2 put the 7 from the gas 0.56 eV (77%) too low, the 5 splittings on the surface 0.29 eV (31%) too low and the 3 recombinations 0.28 eV (22%) too high. In rev-vdW-DF2, 29 differences between them of over 0.2 eV (0.87 on average) were 58% off, and 86% had the right sign. So rev-vdW-DF2 missed our pass mark (0.2 eV and 25%, with differences under 50% off and 85% right in sign). RPBE met it. Trends between faces are barely tested. No measured case had a halogen, a precursor or a large ligand, or was on Mo or a silicide.", "That check is of clean faces. Among spectators only two values were checked, water's binding among O on Ru and CO's barrier to burning among O on Rh (with 0.44 of a layer, against the measured 0.5), and the mean absolute error was 0.18 eV (20% of the mean size) in rev-vdW-DF2, 0.33 (37%) in r²SCAN+rVV10, 0.18 (21%) in optB88-vdW and 0.27 (30%) in RPBE. These are too few for a pass.", "A lower arrangement may exist. A fragment that is no step's reactant has seldom had such a start.", "Of 161 random states and tops on covered faces, a search twice as long from another seed found one lower by over 0.1 eV for 29 (18%), by 1.12 eV at most, and only a higher one for 25. It found one for 1 of the 2 that had none.", "In 14 random cases with no spin in the narrower cells, VASP's r²SCAN+rVV10 gave the saddles' heights over their two ends within 0.008 eV of this program's on average (1.0% of their mean size), and 0.04 eV at worst."], "outcome": "The top is a saddle that was converged on DFT's forces, with a negative curvature along its mode. DFT relaxations from its two sides gave the structures before and after it. Those could stop at 0.05 eV/Å, so either may be a shelf and no true minimum.", "top_above_the_reactants_eV": {"covered": {"rev-vdW-DF2": 0.2, "r²SCAN+rVV10": 0.18, "optB88-vdW": 0.24, "RPBE": 0.33, "range": "0.15 eV, 63% of their mean size (0.06 eV without RPBE)"}, "clean": {"rev-vdW-DF2": 0.24, "r²SCAN+rVV10": 0.26, "optB88-vdW": 0.26, "RPBE": 0.29}}, "top_above_the_free_molecule_eV": {"covered": {"rev-vdW-DF2": -0.63, "r²SCAN+rVV10": -0.76, "optB88-vdW": -0.66, "RPBE": 0.25, "range": "1.01 eV, 176% of their mean size (0.13 eV without RPBE)", "signs": "differ, but only by RPBE's"}, "clean": {"rev-vdW-DF2": -0.69, "r²SCAN+rVV10": -0.82, "optB88-vdW": -0.7, "RPBE": 0.15}}, "top_above_the_products_eV": {"covered": {"rev-vdW-DF2": 1.84, "r²SCAN+rVV10": 1.97, "optB88-vdW": 1.88, "RPBE": 1.67, "range": "0.30 eV, 16% of their mean size (0.13 eV without RPBE)"}, "clean": {"rev-vdW-DF2": 1.84, "r²SCAN+rVV10": 1.98, "optB88-vdW": 1.89, "RPBE": 1.69}}, "reaction_energy_eV": {"covered": {"rev-vdW-DF2": -1.65, "r²SCAN+rVV10": -1.79, "optB88-vdW": -1.64, "RPBE": -1.33, "range": "0.46 eV, 29% of their mean size (0.15 eV without RPBE)", "signs": "agree"}, "clean": {"rev-vdW-DF2": -1.61, "r²SCAN+rVV10": -1.72, "optB88-vdW": -1.63, "RPBE": -1.41}}, "rise_of_the_top_from_the_clean_face_eV": {"rev-vdW-DF2": 0.05, "r²SCAN+rVV10": 0.06, "optB88-vdW": 0.04, "RPBE": 0.1, "range": "0.06 eV, of values near zero (0.02 eV without RPBE)", "signs": "agree"}, "rates": {"about": "By transition-state theory, at kT/h over the highest in free energy of the top and the two sides, with no tunnelling, diffusion or count of equivalent paths. Where two fragments meet, a constant is per site, and is to be multiplied by both coverages. The adsorbate's atoms vibrate harmonically on a rigid slab, with imaginary modes and those under 50 cm⁻¹ raised to that, which understates the entropy of what is loosely bound. They leave out the layer's own vibrations and the entropy of its arrangements.", "°C": [200, 300, 400], "forward": {"rev-vdW-DF2_zero_point_change_to_the_top_eV": -0.17, "rev-vdW-DF2_prefactor_over_the_top_at_300_°C_per_s": "4.8e+12", "log10_rate_constant_per_s": {"rev-vdW-DF2": [12.3, 12.4, 12.5], "r²SCAN+rVV10": [12.5, 12.6, 12.7], "optB88-vdW": [11.9, 12.1, 12.2], "RPBE": [10.9, 11.3, 11.5], "range": [1.6, 1.3, 1.2], "range_without_RPBE": [0.6, 0.5, 0.5]}}, "backward": {"rev-vdW-DF2_zero_point_change_to_the_top_eV": -0.06, "rev-vdW-DF2_prefactor_over_the_top_at_300_°C_per_s": "2.8e+13", "log10_rate_constant_per_s": {"rev-vdW-DF2": [-5.7, -2.3, 0.1], "r²SCAN+rVV10": [-7.0, -3.4, -0.8], "optB88-vdW": [-6.1, -2.6, -0.2], "RPBE": [-3.8, -0.7, 1.5], "range": [3.2, 2.7, 2.3], "range_without_RPBE": [1.3, 1.1, 0.9]}}, "from_the_gas": {"about": "Of an ideal gas that is trapped at every collision, and then either leaves or takes this step, on 15 sites a nm². It assumes a free way to where the path begins, which may be a ready hole in the layer, so the real chance may be orders of magnitude lower.", "collisions_per_site_and_s_at_10_Pa": [12000.0, 11000.0, 10000.0], "log10_chance_per_collision_if_the_way_in_is_free": {"rev-vdW-DF2": [0.0, 0.0, 0.0], "r²SCAN+rVV10": [0.0, 0.0, 0.0], "optB88-vdW": [0.0, 0.0, 0.0], "RPBE": [-5.1, -4.8, -4.5], "range": [5.1, 4.8, 4.5], "range_without_RPBE": [0.0, 0.0, 0.0]}}}, "in_rev-vdW-DF2": {"apart": {"CH3CH2OH*": "O to 1 Mo", "CH3CH2O*": "O to 3 Mo", "H*": "H to 3 Mo"}, "along_the_path": {"before": {"eV_against_the_top_on_the_structures_mesh": -0.18, "parting_O8–H9_Å": 0.99, "bonded": "O to 2 Mo"}, "top": {"eV_against_the_top_on_the_structures_mesh": 0.0, "parting_O8–H9_Å": 1.18, "bonded": "O to 2 Mo"}, "after": {"eV_against_the_top_on_the_structures_mesh": -1.75, "parting_O8–H9_Å": 2.8, "bonded": "O to 3 Mo; H to 3 Mo"}}, "at_the_top": {"bonds_to_the_slab_Å": {"O8–Mo(s)": [2.26, 2.3]}, "own_bonds_Å": {"C1–H2": 1.1, "C1–H3": 1.1, "C1–H4": 1.1, "C1–C5": 1.51, "C5–H6": 1.1, "C5–H7": 1.1, "C5–O8": 1.46, "O8–H9": 1.18}, "bader_charge_e": -0.39, "bader_charges_e": {"C1": 0.03, "H2": 0.01, "H3": -0.0, "H4": 0.01, "C5": 0.43, "H6": 0.02, "H7": 0.02, "O8": -1.1, "H9": 0.21}, "work_function_eV": {"the_layer_alone": 3.99, "with_it": 3.7}, "wavenumbers_cm-1": "1118i 43 52 102 157 192 241 313 447 707 778 830 977 1073 1104 1235 1291 1333 1355 1424 1428 1445 2926 2931 2969 3000 3019", "to_the_nearest_spectators_Å": ["H3–H(l) 2.73", "H3–H(l) 3.18"], "structure_Å": "C1 0.00 0.00 3.80; H2 -0.15 -1.08 3.91; H3 -0.88 0.42 3.28; H4 0.06 0.45 4.81; C5 1.26 0.30 3.03; H6 1.42 1.39 2.90; H7 2.16 -0.13 3.50; O8 1.18 -0.27 1.69; H9 1.79 -1.26 1.43; Mo(s) 2.57 0.09 -0.12; Mo(s) -0.19 0.15 -0.06; H(l) -1.36 2.85 2.13; H(l) -3.79 -0.49 2.41"}}, "notes": ["Some of the clean face's values are from a cell of another width."], "doubts": ["The barrier to getting through the layer from the gas has no estimate here, and may be what limits this step."], "run_times": ["a search for a fragment's layers with the learned potential PET-MAD (175 atoms): 1,630 s on 16 vCPUs (AMD EPYC).", "anneals by molecular dynamics, and relaxations with a learned potential, and not DFT (130 atoms): 56 s on one shared H100.", "relaxations with a learned potential, and not DFT (130 atoms): 2 s on one shared H100.", "rev-vdW-DF2 relaxation of a slab in our DFT code, 4 runs (130 atoms): 280 to 447 s each on 16 vCPUs (AMD EPYC).", "rev-vdW-DF2 single point on a slab in our DFT code, with a search for lower electronic states, 3 runs (130 to 139 atoms): 67 to 1,442 s each on 16 vCPUs (AMD EPYC, Intel Xeon).", "a search for a fragment's poses with the learned potential PET-MAD (109 atoms): 485 s on 16 vCPUs (AMD EPYC).", "a search for a step's saddles with the learned potential PET-MAD, 2 runs (109 to 139 atoms): 1,550 to 1,601 s each on 16 vCPUs (Intel Xeon).", "a search for a fragment's poses among spectators with the learned potential PET-MAD (139 atoms): 520 s on 16 vCPUs (AMD EPYC).", "rev-vdW-DF2 search for a saddle and its ends in our DFT code, with the learned potential PET-MAD choosing the steps (139 atoms): 2,838 s on 16 vCPUs (Intel Xeon).", "r²SCAN+rVV10 single point on a slab in our DFT code, with a search for lower electronic states, 2 runs (130 to 139 atoms): 247 to 367 s each on 16 vCPUs (AMD EPYC).", "optB88-vdW single point on a slab in our DFT code, with a search for lower electronic states, 2 runs (130 to 139 atoms): 108 to 281 s each on 16 vCPUs (AMD EPYC, Intel Xeon).", "RPBE single point on a slab in our DFT code, with a search for lower electronic states, 2 runs (130 to 139 atoms): 120 to 340 s each on 16 vCPUs (Intel Xeon).", "rev-vdW-DF2 force constants of an adsorbate by finite differences in our DFT code, 2 runs (139 atoms): 1,283 to 2,234 s each on 16 vCPUs (Intel Xeon)."]}